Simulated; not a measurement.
{"formula": "LaMnPt2", "space_group": "R-3m", "property": "electric field gradients and quadrupole couplings", "method": {"name": "r²SCAN", "program": "dft", "known_error": "These runs use the DFT code's usual PAW data, as the ground state did."}, "notes": ["The gradients are for atoms at rest. Vzz is the tensor's principal value of largest size. A coupling is the size of eQVzz/h, for the isotope's tabulated quadrupole moment Q (Stone, IAEA, INDC(NDS)-0833, 2021).", "Spin–orbit coupling is left out, which can move the gradients at and beside Pt. In our tests it moved some heavy elements' by next to nothing, and Bi's in Bi₂Se₃ by over half.", "We haven't compared a gradient at Pt with measurement, so the known error doesn't cover it.", "The gradients are those of the magnetic state, whose order, uneven filling of the orbitals or slight distortion can give a site a gradient or an asymmetry that the structure's symmetry forbids. Where it makes a site's atoms differ, the largest is given. An NQR line leaves out the hyperfine field of that order, which would split it.", "The remaining notes are on the crystal's structure and ground state.", "r²SCAN can give a metal moments that are too large, or that the real one lacks, and can choose the wrong order."], "caution": "Some of these results are doubtful; see the notes after them.", "values": {"sites": {"La": {"Vzz_1e21_V_per_m2": -8.78, "asymmetry": 0.04, "isotope": "139La", "quadrupole_coupling_size_MHz": 43.8, "highest_NQR_line_MHz": 9.37}, "Mn": {"Vzz_1e21_V_per_m2": 7.14, "asymmetry": 0.09, "isotope": "55Mn", "quadrupole_coupling_size_MHz": 57.0, "highest_NQR_line_MHz": 17.1}, "Pt": {"Vzz_1e21_V_per_m2": 16.3, "asymmetry": 0.01, "Vzz_axis": "along c"}}}, "structure": {"cell": {"a": 4.404, "c": 15.14}, "sites": [["La", "3a", 0, 0, 0], ["Mn", "3b", 0, 0, 0.5], ["Pt", "6c", 0, 0, 0.2103]], "relaxed_in": "r²SCAN", "starting_structure": "a calculated one from the Alexandria database"}, "ground_state": {"method": "r²SCAN", "program": "dft", "energy_above_hull_meV_per_atom": 39, "magnetic_order": "antiferromagnetic"}, "notes_on_the_results": {"notes": ["By Löwdin's projections in the DFT code, Pt's d orbitals hold 9.11 electrons, and dxy + dx²−y² − (dxz + dyz)/2 − dz² is −0.07, with z along the axis of Vzz. These counts move charge from anions to cations, so they compare only between sites with like neighbours, and to about 0.03 electron. A positive imbalance makes Vzz more positive, but uneven p orbitals, which aren't counted, often outweigh it.", "The gradient at Pt is what is left of large parts that cancel.", "At La and Mn, a coarser mesh of k-points may change the gradient by up to a quarter, or by 0.04 × 10²¹ V/m² where it is small.", "The remaining notes are on the crystal's structure and ground state.", "In its magnetic order, a distortion strains the crystal by up to 0.3% and shifts atoms by up to 0.01 Å, which is averaged out in the structure that is given."]}, "run_times": {"this_property": ["r²SCAN single point with electric field gradients (8 atoms, 2,400 k-points, spin-polarised): 2.1 min on 16 vCPUs (Intel Xeon).", "r²SCAN single point with electric field gradients on a coarser k-mesh as a check (8 atoms, 1,296 k-points, spin-polarised): 46 s on 16 vCPUs (Intel Xeon).", "r²SCAN single point (8 atoms, 576 k-points, spin-polarised): 36 s on 16 vCPUs (AMD EPYC).", "Together these used 56 vCPU-minutes."]}}